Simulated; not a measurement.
{"formula": "Bi2WO6", "space_group": "Aea2", "property": "Bader charges", "method": {"name": "r²SCAN, with Bader's analysis of the density", "program": "our DFT code", "known_error": "In our tests on over 100 crystals, our DFT code's and VASP's mean charges of an element differed by 0.01 e in the median, and by about 0.3 e at most, in perchlorates, where our DFT code's match a calculation with all the electrons."}, "notes": ["Sites are numbered by element in the order of the structure's list, and are given only where an element's atoms differ by 0.05 e or more.", "A Bader charge is not an oxidation state: in a salt it's usually smaller, and in an alloy it also counts how the atoms share the space.", "Our own script averages the atoms' charges, and gives any maximum of the density on a bond between two like atoms of a non-metal or metalloid to those atoms.", "The values leave out spin–orbit coupling."], "structure": {"cell": {"a": 5.496, "b": 16.562, "c": 5.518}, "sites": [["Bi", "8b", 0.0246, 0.1733, 0], ["W", "4a", 0, 0, 0.463], ["O", "8b", 0.0774, 0.1071, 0.3889], ["O", "8b", 0.2341, 0.2494, 0.7131], ["O", "8b", 0.2434, 0.4795, 0.1703]], "relaxed_in": "r²SCAN", "starting_structure": "a calculated one from the Materials Project"}, "values": {"mean_charges_e": {"Bi": 2.0, "W": 3.11, "O": -1.18}, "charges_of_unlike_sites_e": {"O1": -1.18, "O2": -1.24, "O3": -1.13}, "mean_basin_volumes_Å3": {"Bi": 18.6, "W": 9.0, "O": 13.2}}, "ground_state": {"method": "r²SCAN", "program": "our DFT code", "energy_above_hull_meV_per_atom": 0, "magnetic_order": "none"}, "notes_on_the_results": {"notes": ["The remaining notes are on the crystal's structure and ground state.", "Without spin–orbit coupling, a wide gap in r²SCAN of an oxide of Bi is typically within about 10% of the measured edge of absorption."]}, "run_times": {"this_property": ["Our DFT code, r²SCAN single point with Bader charges (18 atoms, 200 k-points): 26 s on 4 vCPUs (AMD EPYC)."]}}